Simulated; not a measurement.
{"formula": "Ba3Ca2Bi3", "space_group": "P6_3/mcm", "property": "relaxed structure and formation energy", "method": {"name": "r²SCAN+rVV10", "program": "our DFT code", "known_error": "On compounds with a large volume per atom in our tests, it missed measured formation enthalpies by 0.06 eV per atom and volumes by 1.7% on average. Its competing phases and elements may have used any of our builds. Put on one zero, their energies agreed within 0.13 meV per atom in nine of ten, but about one magnetic run in fifty ended in another state."}, "notes": ["A learned potential took the relaxation's first steps, and DFT finished it. No distortion of lower symmetry was looked for, except any that an order of spins or orbitals brings, so the crystal may be unstable against one.", "The values with spin–orbit coupling rest on a further run, with no atom moved and the spins started along c. All the others leave it out. In our tests on six compounds, our DFT code and VASP differed by 0.01 eV per atom on average in the coupling's effect on the formation energy.", "The hull is built from a list of measured and predicted phases of these elements, in the same method. Most of those were relaxed by a learned potential and then loosely by DFT, which in a few left the potential's cell as it was.", "Without spin–orbit coupling, which lowers free atoms of Tl, Pb, Bi and Po, the cohesive energy is too high.", "The formation energy is relative to bcc Ba, fcc Ca and rhombohedral Bi.", "Our list of phases has no other structure of this formula, so none was compared."], "caution": "Some of these results are doubtful; see the notes after them.", "structure": {"cell": {"a": 9.873, "c": 7.369}, "sites": [["Ba", "6g", 0.2534, 0, 0.25], ["Ca", "4d", "1/3", "2/3", 0], ["Bi", "6g", 0.6043, 0, 0.25]], "relaxed_in": "r²SCAN+rVV10", "before_relaxation": {"source": "a calculated one, made by putting other elements into a structure from the Materials Project or the Crystallography Open Database and relaxing it with the learned potential PET-OMat", "space_group": "P6_3/mcm", "cell": {"a": 10.04, "c": 7.454}, "sites": [["Ba", "6g", 0.2599, 0, 0.25], ["Ca", "4d", "1/3", "2/3", 0], ["Bi", "6g", 0.6072, 0, 0.25]]}}, "values": {"formation_energy_eV_per_atom": -1.063, "energy_above_hull_meV_per_atom": 56, "cohesive_energy_eV_per_atom": 3.41, "band_gap_eV": 0.0, "states_at_fermi_level_per_eV_per_atom": 0.009, "unenhanced_sommerfeld_coefficient_mJ_per_K2_per_mol_of_atoms": 0.02, "density_g_per_cm3": 5.97, "volume_Å3_per_atom": 38.88, "magnetic_order": "ferromagnetic", "kind_of_order_is_decided_in_this_method": false, "net_moment_μB_per_formula_unit": 1.0, "formation_energy_with_spin_orbit_eV_per_atom": -1.046, "band_gap_with_spin_orbit_eV": 0.0, "states_at_fermi_level_with_spin_orbit_per_eV_per_atom": 0.011, "dimensions_of_bonding": 3, "is_polar": false, "nearest_neighbours_Å": {"Ba–Bi": 3.43, "Ca–Bi": 3.55}, "neighbours": {"Ba": "5 Bi (2 at 3.43, 1 at 3.46 and 2 at 3.94 Å), 4 Ca at 4.18 Å and 6 Ba (2 at 4.33 and 4 at 4.45 Å)", "Ca": "6 Bi at 3.55 Å, 2 Ca at 3.68 Å and 6 Ba at 4.18 Å", "Bi": "5 Ba (2 at 3.43, 1 at 3.46 and 2 at 3.94 Å) and 4 Ca at 3.55 Å"}, "lowest_mixture_of_other_formulas": [{"formula": "BaCa2Bi2", "space_group": "P-3m1", "share_of_atoms": 0.417, "formation_energy_eV_per_atom": -1.133, "structure_is_by_analogy": true}, {"formula": "Ba5Bi3", "space_group": "P6_3/mcm", "share_of_atoms": 0.333, "formation_energy_eV_per_atom": -1.155, "structure_is_from": "the Materials Project"}, {"formula": "BaCaBi", "space_group": "I4/mmm", "share_of_atoms": 0.25, "formation_energy_eV_per_atom": -1.047, "structure_is_from": "OQMD"}], "energy_above_that_mixture_meV_per_atom": 56}, "notes_on_the_results": {"notes": ["The states at the Fermi level are averaged over about 0.1 eV. The mesh of k-points doesn't resolve so few, so they and the Sommerfeld coefficient are only rough.", "The magnetic order is undecided, since a rougher run with opposed spins, which are slight within the atomic spheres, ended near or below parallel spins and wasn't followed up. DFT often gives a metal weak moments that the real one lacks, so this one's may not be real.", "Any gap is under 0.05 eV, as the valence and conduction bands touch or nearly do.", "With spin–orbit coupling any gap is at most 0.02 eV.", "Its bands, in r²SCAN+rVV10, touch or overlap only slightly, and that functional can close a real gap."]}, "run_times": {"relaxation_and_ground_state": ["The learned potential PET-MAD, first guess at the structure, which DFT may not use (16 atoms): 10 s on 4 vCPUs (Intel Xeon).", "Our DFT code, r²SCAN+rVV10 single point, 2 runs (16 atoms): 15 s (80 k-points, light settings) and 77 s (3×3×3 k-mesh, spin-polarised) on 4 vCPUs (Intel Xeon).", "Our DFT code, r²SCAN+rVV10 single point, 8 runs (spin-polarised, light settings): from 8 s to 68 s (both of those: 16 atoms, 80 k-points) on 16 vCPUs, summing to 3.4 min.", "Our DFT code, r²SCAN+rVV10 relaxation, 4 runs (16 atoms): from 9 s (175 k-points, 2 steps) to 51 s (80 k-points, spin-polarised, 7 steps) on 16 vCPUs, summing to 92 s.", "Our DFT code, r²SCAN+rVV10 single point with band energies, 3 runs (16 atoms, 175 k-points, spin-polarised): from 14 s (bands at 3 k-points) to 32 s (bands at 64 k-points) on 16 vCPUs (AMD EPYC), summing to 63 s.", "Our DFT code, r²SCAN+rVV10 single point with density of states (16 atoms, 36 k-points, 288-point k-mesh for the density of states, spin-polarised): 79 s on 16 vCPUs (Intel Xeon).", "Our DFT code, r²SCAN+rVV10+SOC single point with density of states (16 atoms, 36 k-points, 288-point k-mesh for the density of states): 8.9 min on 16 vCPUs (Intel Xeon).", "Our DFT code, r²SCAN+rVV10+SOC single point with band energies (16 atoms, 36 k-points, bands at 18 k-points): 39 s on 16 vCPUs (AMD EPYC).", "Together these used 4.6 vCPU-hours."]}}